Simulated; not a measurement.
{"formula": "MgSc2SnO6", "space_group": "R3", "property": "surface energy and band edges", "of": {"face": "(1 1 -2 0)", "terminations": ["O, with 2 O at 0.29 Å beneath it as cut", "O, with 2 O at 0.24 Å beneath it as cut"]}, "method": {"name": "r²SCAN on a slab, with HSE06 for the band edges that are marked so", "program": "dft", "known_error": "In our tests on ten faces, ionisation energies were on average 0.4 eV off in HSE06 and 0.8 in r²SCAN, and up to 1.1 and 1.7 too low (MgO), and seven faces' affinities 0.3 and 0.4 eV off on average, and up to 0.9 and 1.2; the surface energy is untested."}, "notes": ["The band edges are the crystal's own, and leave out the face's states in the gap, which either side may hold.", "The slab's two sides differ, so its energy and stress are their means, and any pair of numbers is in the order of the terminations.", "The slab is bare and stoichiometric. A learned potential (PET-OMat) chose its cut and starting positions, from which r²SCAN relaxed it, with its middle held. A reconstruction may have been missed.", "The values leave out spin–orbit coupling.", "The remaining notes are on the crystal's structure and ground state.", "The gap in r²SCAN is typically 20 to 30% too narrow, by our tests."], "caution": "Some of these results are doubtful; see the notes after them.", "values": {"mean_surface_energy_J_per_m2": 1.61, "ionisation_energy_eV": [7.65, 7.64], "electron_affinity_eV": [3.09, 3.09], "ionisation_energy_hse06_eV": [8.35, 8.38], "electron_affinity_hse06_eV": [2.78, 2.81], "filled_surface_states_above_valence_top_eV": 0.69, "empty_surface_states_below_conduction_bottom_eV": 0.63, "mean_tensile_surface_stress_averaged_over_directions_N_per_m": 1.7, "outer_atoms_move_out_from_slab_middle_A": [{"O": -0.3}, {"O": -0.07}]}, "structure": {"cell": {"a": 5.295, "c": 14.203}, "sites": [["Mg", "3a", 0, 0, 0], ["Sc", "3a", 0, 0, 0.2128], ["Sc", "3a", 0, 0, 0.7119], ["Sn", "3a", 0, 0, 0.5037], ["O", "9b", 0.0024, 0.704, 0.6043], ["O", "9b", 0.009, 0.3074, 0.1055]], "relaxed_in": "r²SCAN", "starting_structure": "a calculated one from the Alexandria database", "slab": {"atoms": 60, "thickness_A": 15.9, "surface_cell": {"a": 5.64, "b": 7.73, "gamma": 85.1}}}, "ground_state": {"method": "r²SCAN", "program": "dft", "energy_above_hull_meV_per_atom": 41, "magnetic_order": "none"}, "notes_on_the_results": {"notes": ["Relaxing forms new Sc–O bonds of 2.03 Å in place of severed ones.", "It moves O atoms by up to 1.1 Å, so the values are of a face that has rearranged, and may no longer end as it was cut.", "The cut breaks 9.2 Sc–O (2.05 to 2.21 Å), 4.6 Mg–O (2.06 to 2.19 Å) and 4.6 Sn–O (2.04 to 2.13 Å) bonds per nm², for the two new faces together."]}, "run_times": {"this_property": ["The learned potential PET-OMat, first guess at the structure, which DFT may not use (10 atoms): 8 s on 4 vCPUs (Intel Xeon).", "The learned potential PET-OMat, screening and relaxations of candidate slabs, 6 runs (at most 128 atoms): from 1.7 min (1 face) to 8.1 min (14 faces) on 16 vCPUs (AMD EPYC), summing to 20 min.", "r²SCAN single point, 18 runs: from 18 s (50 atoms, 16 k-points, cell with vacuum) to 5.3 min (90 atoms, 55 k-points, cell with vacuum) on 16 vCPUs (Intel Xeon), summing to 28 min.", "r²SCAN single point, 7 runs: from 14 s (10 atoms, 96 k-points) to 49 s (40 atoms, 6 k-points, cell with vacuum) on 4 vCPUs (Intel Xeon), summing to 2.3 min.", "r²SCAN relaxation in a fixed cell, 2 runs (9 k-points, cell with vacuum): 50 s (40 atoms, 8 steps) and 62 s (60 atoms, 6 steps) on 16 vCPUs (Intel Xeon).", "r²SCAN single point with band energies (60 atoms, 12 k-points, bands at 29 k-points, cell with vacuum): 94 s on 16 vCPUs (Intel Xeon).", "r²SCAN single point with band energies (10 atoms, 4×4×4 k-mesh, bands at 1 k-point): 7 s on 4 vCPUs (Intel Xeon).", "HSE06 single point with band energies (10 atoms, 4×4×4 k-mesh, bands at 2 k-points): 17 s on 16 vCPUs (AMD EPYC).", "HSE06 single point (40 atoms, 6 k-points, cell with vacuum): 56 s on 16 vCPUs (AMD EPYC).", "Together these used 14 vCPU-hours.", "These runs were for 7 cuts of its faces together."]}}